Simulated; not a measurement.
{"formula": "NbO2", "space_group": "I4_1/a", "property": "the elastic constants, and the bulk, shear and Young's moduli", "method": {"name": "small strains, starting from the crystal as relaxed in AM05", "program": "VASP 6.6.1", "run_in": "AM05", "as_run": ["VASP strained the relaxed crystal, in AM05."], "in_general": "The cell is strained slightly along each independent direction, its atoms are relaxed, and the elastic constants are read from the stresses, in the ground state's own method and magnetic order. The moduli are Hill's means for a dense polycrystal at 0 K. They say how a perfect crystal gives at first, and nothing of when it yields or breaks. Our DFT code, VASP or ABINIT gives the forces and stresses, and our own scripts fit the constants to them. Outside our DFT code they also relax the atoms, and they correct VASP's stress for its cutoff."}, "notes": ["VASP strained the relaxed crystal, in AM05."], "values": {"bulk_modulus_in_GPa": null, "shear_modulus_in_GPa": null, "Young's_modulus_in_GPa": null}, "structure": {"origin_choice": 2, "cell": {"a": 13.651, "c": 5.987}, "sites": [["Nb", "16f", 0.1128, 0.123, 0.4743], ["Nb", "16f", 0.1248, 0.3831, 0.2206], ["O", "16f", 0.0135, 0.3732, -0.0167], ["O", "16f", 0.0275, 0.3767, 0.5065], ["O", "16f", 0.1247, 0.0233, 0.7489], ["O", "16f", 0.1257, 0.0129, 0.2563]], "relaxed_in": "AM05", "starting_structure": "a measured one from the Crystallography Open Database"}, "notes_on_the_results": {"notes": ["Stiffness: no result. A strained cell's calculation didn't finish."]}, "run_times": {"this_calculation": ["The learned potential PET-OMat, finite-difference Hessian to precondition DFT's relaxation (48 atoms): 26 s on 4 vCPUs (AMD EPYC).", "VASP, AM05 relaxation in a fixed cell for the elastic constants, unfinished (48 atoms, 8×8×8 k-mesh): 10 h on 32 vCPUs (AMD EPYC).", "Together these used 320 vCPU-hours."]}}